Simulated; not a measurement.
{"formula": "Hf2Al", "space_group": "P6_3/mmc", "property": "orbital make-up of the electronic states", "method": {"name": "r²SCAN, with Löwdin's projections of the states", "program": "our DFT code", "known_error": "In our tests on 61 crystals, our DFT code and VASP agreed within 0.05 eV on a centre and 1 point on a share nine times in ten, but another choice of orbitals often changes a share by 10 to 60% of itself, and typically moves a centre by 0.1 eV, or by 0.3 for an early metal's d and 0.7 for a metal's p."}, "notes": ["Our DFT code projects the states on free atoms' orbitals, made orthogonal by Löwdin's method, and our own script averages over energy, so counts and shares are approximate.", "A shell's centre is the mean energy of the middle 80% of its filled states, over all its element's atoms, and its marks are the means around their 10% and 90% points. Its count includes its share of the bonds, so a formally empty shell has one too.", "Energies are from the Fermi level, and states are counted down to −17 eV. A shell may have gaps between its marks, so its centre is a mean and needn't be a level. Weight in a distant band can pull a mark far out, and the centre too.", "Densities of states are of both spins, and are converged to about 5%, except beside narrow peaks and in dips. Those at the Fermi level are averaged over about 0.1 eV, so beside a steep edge they take in its tail.", "The rest of the states lies in shells that aren't named, such as most elements' outer s, or in no orbital, as between the atoms. Most metals' empty p shells aren't projected on, so their neighbours' counts and shares take in part of that weight.", "These states are calculated without spin–orbit coupling, which would split Hf 5d."], "structure": {"cell": {"a": 4.818, "c": 5.888}, "sites": [["Hf", "2a", 0, 0, 0], ["Hf", "2c", "1/3", "2/3", 0.25], ["Al", "2d", "1/3", "2/3", 0.75]], "relaxed_in": "r²SCAN", "starting_structure": "a calculated one from the Alexandria database"}, "values": {"filled_shells": {"Hf 5d": {"electrons_per_atom": 3.1, "centre_eV": -1.67, "lower_mark_eV": -4.5, "upper_mark_eV": -0.3}, "Al 3p": {"electrons_per_atom": 2.4, "centre_eV": -2.39, "lower_mark_eV": -5.1, "upper_mark_eV": -0.7}}, "states_at_the_fermi_level_per_eV_per_atom": 0.77, "mean_states_per_eV_per_atom_in_ranges_from_the_fermi_level": {"−1.5 to 0 eV": 0.89, "−0.3 to 0 eV": 0.79, "0 to 0.3 eV": 0.83, "0 to 1.5 eV": 0.56}, "shares_at_the_fermi_level_percent": {"Hf 5d": 84, "Al 3p": 9, "the rest": 7}, "states_at_the_fermi_level_per_eV_per_atom_of_its_element": {"Hf 5d": 0.96, "Al 3p": 0.21}}, "ground_state": {"method": "r²SCAN", "program": "our DFT code", "energy_above_hull_meV_per_atom": 37, "magnetic_order": "none"}, "notes_on_the_results": {"notes": ["Within 1.5 eV of the Fermi level the density of states, per eV and atom and averaged over about 0.1 eV, is highest (1.48) at the lower end of that range. Within 1.5 eV of the Fermi level it is lowest (0.10) at +0.55 eV."]}, "run_times": {"this_property": ["Our DFT code, r²SCAN single point with density of states (6 atoms, 486 k-points, 2,816-point k-mesh for the density of states): 57 s on 4 vCPUs (Intel Xeon)."]}}